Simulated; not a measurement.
{"formula": "C16H16N2O2S", "space_group": "P-1", "property": "orbital make-up of the electronic states", "method": {"name": "r²SCAN+rVV10, with Löwdin's projections of the states", "program": "our DFT code", "known_error": "In our tests on 61 crystals, our DFT code and VASP agreed within 0.05 eV on a centre and 1 point on a share nine times in ten, but another choice of orbitals often changes a share by 10 to 60% of itself, and typically moves a centre by 0.1 eV, or by 0.3 for an early metal's d and 0.7 for a metal's p."}, "notes": ["Our DFT code projects the states on free atoms' orbitals, made orthogonal by Löwdin's method, and our own script averages over energy, so counts and shares are approximate.", "A shell's centre is the mean energy of the middle 80% of its filled states, over all its element's atoms, and its marks are the means around their 10% and 90% points. Its count includes its share of the bonds, so a formally empty shell has one too.", "Energies are from the valence-band top, and states are counted down to −12 eV. A shell may have gaps between its marks, so its centre is a mean and needn't be a level. Weight in a distant band can pull a mark far out, and the centre too.", "The shares of the highest filled and the lowest empty state are means over any states that are degenerate with them. Those within 0.3 eV can differ, since a flatter band nearby can outweigh that state.", "The rest of the states lies in shells that aren't named, such as most elements' outer s, or in no orbital, as between the atoms.", "The remaining notes are on the crystal's structure and ground state.", "In a crystal of molecules, the gap in r²SCAN+rVV10 was typically 35 to 45% narrower than by G₀W₀ in our tests."], "caution": "Some of these results are doubtful; see the notes after them.", "values": {"filled_shells": {"C 2p": {"electrons_per_atom": 2.7, "centre_eV": -5.12, "lower_mark_eV": -9.5, "upper_mark_eV": -1.2}, "H 1s": {"electrons_per_atom": 0.7, "centre_eV": -5.91, "lower_mark_eV": -9.9, "upper_mark_eV": -3.2}, "O 2p": {"electrons_per_atom": 4.4, "centre_eV": -4.29, "lower_mark_eV": -7.9, "upper_mark_eV": -1.2}, "N 2p": {"electrons_per_atom": 3.6, "centre_eV": -6.38, "lower_mark_eV": -10.8, "upper_mark_eV": -1.3}, "S 3p": {"electrons_per_atom": 4.4, "centre_eV": -1.35, "lower_mark_eV": -4.9, "upper_mark_eV": -0.1}}, "shares_within_0.3_eV_of_the_valence_band_top_percent": {"S 3p": 52, "C 2p": 34, "N 2p": 10, "H 1s": 1, "O 2p": 1, "the rest": 2}, "shares_within_0.3_eV_of_the_conduction_band_bottom_percent": {"C 2p": 66, "O 2p": 16, "S 3p": 9, "N 2p": 5, "H 1s": 1, "the rest": 4}, "shares_of_the_highest_filled_state_percent": {"S 3p": 59, "C 2p": 29, "N 2p": 9, "H 1s": 1, "the rest": 2}, "shares_of_the_lowest_empty_state_percent": {"C 2p": 66, "O 2p": 17, "S 3p": 8, "N 2p": 4, "H 1s": 1, "the rest": 4}}, "structure": {"cell": {"a": 7.055, "b": 7.722, "c": 14.322, "alpha": 94.68, "beta": 101.23, "gamma": 113.27}, "sites": [["C", "2i", 0.1634, 0.0741, 0.2938], ["C", "2i", 0.1901, 0.1862, 0.1145], ["C", "2i", 0.197, 0.3091, 0.1936], ["C", "2i", 0.2058, 0.25, 0.0276], ["C", "2i", 0.2155, 0.4937, 0.1837], ["C", "2i", 0.2295, 0.555, 0.0966], ["C", "2i", 0.2276, 0.435, 0.0172], ["C", "2i", 0.2389, 0.4889, 0.9217], ["C", "2i", 0.2469, 0.8416, 0.6248], ["C", "2i", 0.2506, 0.8647, 0.5301], ["C", "2i", 0.2639, 0.6816, 0.6575], ["C", "2i", 0.2691, 0.7292, 0.4671], ["C", "2i", 0.2803, 0.5677, 0.499], ["C", "2i", 0.2779, 0.5405, 0.5938], ["C", "2i", 0.2881, 0.3639, 0.6261], ["C", "2i", 0.3148, 0.7675, 0.8355], ["H", "2i", 0.0171, 0.9659, 0.245], ["H", "2i", 0.1551, 0.0672, 0.3686], ["H", "2i", 0.1383, 0.2707, 0.6415], ["H", "2i", 0.1757, 0.0431, 0.1206], ["H", "2i", 0.2047, 0.1566, 0.9666], ["H", "2i", 0.2141, 0.5852, 0.2447], ["H", "2i", 0.2287, 0.5092, 0.7634], ["H", "2i", 0.2361, 0.6961, 0.0908], ["H", "2i", 0.2336, 0.9475, 0.6738], ["H", "2i", 0.2404, 0.9908, 0.5061], ["H", "2i", 0.2751, 0.7496, 0.3934], ["H", "2i", 0.2906, 0.4596, 0.4494], ["H", "2i", 0.3016, 0.0521, 0.2821], ["H", "2i", 0.3186, 0.2827, 0.5696], ["H", "2i", 0.359, 0.7776, 0.9794], ["H", "2i", 0.4136, 0.3966, 0.6919], ["O", "2i", 0.186, 0.2626, 0.2814], ["O", "2i", 0.1929, 0.3679, 0.8491], ["N", "2i", 0.2626, 0.6473, 0.7523], ["N", "2i", 0.3016, 0.6809, 0.9168], ["S", "2i", 0.396, 0.0054, 0.8516]], "relaxed_in": "r²SCAN+rVV10", "starting_structure": "a measured one from the Crystallography Open Database"}, "ground_state": {"method": "r²SCAN+rVV10", "program": "our DFT code", "energy_above_hull_meV_per_atom": 181, "magnetic_order": "none"}, "notes_on_the_results": {"notes": ["What a shell has below the lowest energy that is counted, as in the 2s bands of N, O and F, is left out, so its count can be short. That limit may run through a band here, so the marks and centres of N 2p may depend on it.", "The remaining notes are on the crystal's structure and ground state.", "Its volume ends 7% smaller than in the measured structure from which it began. The calculation leaves out thermal and zero-point expansion."]}, "run_times": {"this_property": ["Our DFT code, r²SCAN+rVV10 single point with density of states (74 atoms, 48 k-points, 288-point k-mesh for the density of states): 3.3 min on 16 vCPUs (AMD EPYC)."]}}